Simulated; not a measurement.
{"formula": "C7H5FO2", "space_group": "P2_1/c", "property": "effective masses", "method": {"name": "r²SCAN+rVV10 without spin–orbit coupling or phonons, as the bare bands' conductivity masses, averaged over each edge's carriers at 300 K", "program": "The DFT code and BoltzTraP2 26.3.1"}, "notes": ["A carrier's mass is the harmonic mean over directions.", "The distance to the next band is the least at one k-point, among the states within 0.1 eV of the edge.", "Values are capped at 50 mₑ. A heavier mass is only rough, and the interpolation's noise can make it far too light.", "Coordinates of k are in the reciprocal axes of the conventional cell.", "The remaining notes are on the crystal's structure and ground state.", "In a crystal of molecules, the gap in r²SCAN+rVV10 was typically 35 to 45% narrower than by G₀W₀ in our tests."], "caution": "Some of these results are doubtful; see the notes after them.", "values": {"electron_mass_mₑ": 3.5, "electron_masses_by_direction_mₑ": {"along a": 1.5, "along b": 5.2, "normal to the ab plane": 50}, "electron_density_of_states_mass_mₑ": 4.3, "effective_density_of_conduction_states_at_300_K_per_cm3": 2.2e+20, "conduction_bottom_at": "zone-boundary point k = (0.5, 0.5, 0)", "distance_to_the_next_conduction_band_eV": 0.0, "hole_mass_mₑ": 5.0, "hole_masses_by_direction_mₑ": {"along b": 2.1, "at 2° from a": 10, "at 2° from the normal to the ab plane": "over 50"}, "hole_density_of_states_mass_mₑ": 11, "effective_density_of_valence_states_at_300_K_per_cm3": 9.3e+20, "valence_top_at": "near k = (0.33, 0, 0)", "distance_to_the_next_valence_band_eV": 0.0}, "structure": {"cell": {"a": 6.337, "b": 3.62, "c": 25.312, "beta": 103.29}, "sites": [["C", "4e", 0.0467, 0.4024, 0.3657], ["C", "4e", 0.057, 0.6776, 0.6877], ["C", "4e", 0.0584, 0.6679, 0.5932], ["C", "4e", 0.2646, 0.6736, 0.2], ["C", "4e", 0.2673, 0.6797, 0.104], ["C", "4e", 0.3662, 0.604, 0.1582], ["C", "4e", 0.3721, 0.5982, 0.0591], ["H", "4e", 0.0201, 0.108, 0.9486], ["H", "4e", 0.0246, 0.1242, 0.7798], ["H", "4e", 0.2074, 0.5218, 0.3751], ["H", "4e", 0.3485, 0.6098, 0.2413], ["H", "4e", 0.3469, 0.6588, 0.9827], ["O", "4e", 0.267, 0.7277, 0.0118], ["O", "4e", 0.4579, 0.5795, 0.9349], ["F", "4e", 0.4326, -0.0391, 0.3283]], "relaxed_in": "r²SCAN+rVV10", "starting_structure": "a measured one from the Crystallography Open Database"}, "ground_state": {"method": "r²SCAN+rVV10", "program": "dft", "energy_above_hull_meV_per_atom": 234, "magnetic_order": "none"}, "notes_on_the_results": {"notes": ["Two bands meet at the conduction bottom, to within 5 meV.", "Holes, whose edge lies at a point near k = (0.33, 0, 0): 2.08 mₑ along b, 10.1 at 2° from a and 57 at 2° from the normal to the ab plane, with a harmonic mean of 5.03. Their density-of-states mass, with all bands and valleys, is 11.1 mₑ. At the edge's own wavevector, the next band lies 0.02 eV lower. Among the states within 0.1 eV of the edge, that vertical distance falls to zero.", "HSE06 puts the valence top at zone-boundary point k = (0.5, 0, 0), so the holes' masses may differ from these.", "The remaining notes are on the crystal's structure and ground state.", "Its volume ends 8% smaller than in the measured structure from which it began. The calculation leaves out thermal and zero-point expansion."], "on_the_method": {"known_error": "We have no test on crystals of molecules or on bands as narrow as its electrons' and holes', whose masses depend strongly on the functional, and whose real carriers often hop as small polarons."}}, "run_times": {"this_property": ["r²SCAN+rVV10 single point with band energies, 6 runs (60 atoms, 20 k-points): from 8 s (bands at 2 k-points) to 92 s (bands at 320 k-points) on 16 vCPUs, summing to 3.6 min.", "BoltzTraP2, band interpolation and Boltzmann transport (60 atoms, 12 bands, 461 irreducible k-points): 4 s on 4 vCPUs (AMD EPYC).", "Together these used 58 vCPU-minutes."]}}